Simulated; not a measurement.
{"series": "Knocking H, kicked with any ligands of its own, off Si₀.₅Ge₀.₅(100)-(2×1), with one H on each dimer atom, along the normal, after a modification (added O)", "what_changes": "the coverage, and with it the site", "about": "These values are gathered from the members' own records, and the series may have further members that aren't given here. A pair of members is compared in the methods that have both. The methods disagree on it if two put it in opposite orders, each by more than any stated margin, and it's otherwise too close to tell if one is within that margin. Signs are counted likewise. A percentage is null where the mean size is within the margin. Agreement between methods doesn't show that they're right.", "quantities": [{"quantity": "the least kick that takes it off, in eV", "methods_and_checks": ["Molecular dynamics in r²SCAN in VASP, on few k-points, with each threshold found to within 3%. Where surfaces are compared, each has one site, chosen for its few bonds to the host, and beside a foreign atom if any is. It needn't be the easiest site. A group's atoms all get the same velocity, and the threshold for a recoil of just one of them could be quite different. A sample was searched again in other functionals. Three thresholds in r²SCAN were checked against electron-beam damage. A threshold's largest part is the energy to free an atom, which was checked by 24 elements' cohesive energies, without zero-point or spin–orbit terms. In r²SCAN those are a mean of 0.36 eV (6%) off, and the differences between elements 0.51 eV (25%), of which 94% have the right sign. The three thresholds meet the marks that were set beforehand, and those differences miss theirs, of 20%. Neither check has a surface of this sort, so it's unchecked."], "members": [{"member": "none: H from atom 75, with 1 bond to Ge", "r²SCAN": 3.24}, {"member": "16 in the cell, or 13.1 per nm²: H from atom 92, with 1 bond to O", "r²SCAN": 6.64}, {"member": "24 in the cell, or 19.6 per nm²: H from atom 77, with 1 bond to O", "r²SCAN": 5.52}]}, {"quantity": "the frozen removal energy, in eV", "methods_and_checks": ["In VASP, on few k-points. The energy to take the kicked atoms far away with every atom frozen, theirs and the slab's, as single points on the r²SCAN structure. The slab and the free atoms are each neutral, and each the lowest that a few starting spins led to. The other methods start from r²SCAN's electronic states, and only rVV10 has long-range dispersion. Nothing relaxes, so it's more than a desorption energy. It can't be measured."], "members": [{"member": "none: H from atom 75, with 1 bond to Ge", "r²SCAN": 3.17, "r²SCAN+rVV10": 3.18, "PBEsol": 3.16, "RPBE": 2.96, "HSE06": 3.15}, {"member": "16 in the cell, or 13.1 per nm²: H from atom 92, with 1 bond to O", "r²SCAN": 5.22, "r²SCAN+rVV10": 5.24, "PBEsol": 5.23, "RPBE": 4.93, "HSE06": 5.39}, {"member": "24 in the cell, or 19.6 per nm²: H from atom 77, with 1 bond to O", "r²SCAN": 5.2, "r²SCAN+rVV10": 5.23, "PBEsol": 5.18, "RPBE": 4.83, "HSE06": 5.39}], "agreement": {"margin": 0.1, "all methods": {"on_each_member's_sign": {"agree": 3, "disagree": 0}, "on_each_pair's_order": {"agree": 2, "disagree": 0, "too_close_to_tell": 1}}, "r²SCAN+rVV10 against r²SCAN": {"on_each_member's_sign": {"agree": 3, "disagree": 0}, "on_each_pair's_order": {"agree": 2, "disagree": 0, "too_close_to_tell": 1}, "mean_difference": 0.02, "mean_absolute_difference_as_percent_of_the_mean_size": 0.4, "mean_absolute_difference_in_changes_between_members_as_percent_of_their_mean_size": 1.0}, "PBEsol against r²SCAN": {"on_each_member's_sign": {"agree": 3, "disagree": 0}, "on_each_pair's_order": {"agree": 2, "disagree": 0, "too_close_to_tell": 1}, "mean_difference": -0.00667, "mean_absolute_difference_as_percent_of_the_mean_size": 0.3, "mean_absolute_difference_in_changes_between_members_as_percent_of_their_mean_size": 1.5}, "RPBE against r²SCAN": {"on_each_member's_sign": {"agree": 3, "disagree": 0}, "on_each_pair's_order": {"agree": 2, "disagree": 0, "too_close_to_tell": 1}, "mean_difference": -0.29, "mean_absolute_difference_as_percent_of_the_mean_size": 6.4, "mean_absolute_difference_in_changes_between_members_as_percent_of_their_mean_size": 7.8}, "HSE06 against r²SCAN": {"on_each_member's_sign": {"agree": 3, "disagree": 0}, "on_each_pair's_order": {"agree": 2, "disagree": 0, "too_close_to_tell": 1}, "mean_difference": 0.113, "mean_absolute_difference_as_percent_of_the_mean_size": 2.8, "mean_absolute_difference_in_changes_between_members_as_percent_of_their_mean_size": 10.2}}}]}